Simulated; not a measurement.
{"formula": "YIrPO", "space_group": "P4/nmm", "property": "plasma frequency and Fermi velocity", "method": {"name": "r²SCAN", "program": "The DFT code and BoltzTraP2 26.3.1", "known_error": "In our tests on 28 metals, its plasma frequencies missed the measured ones by 13% in the median and were mostly too high, most of all in the magnets Fe and FeSn, at 1.7 and 2.6 times the measured."}, "notes": ["BoltzTraP2 interpolated the bands from 400 irreducible k-points. The sums over the Fermi surface are at 300 K, without spin–orbit coupling. The plasma frequency is Drude's, unscreened. All electrons are taken to have one mean free path λ, which isn't calculated. Correlations that make electrons heavier are left out."], "structure": {"origin_choice": 2, "cell": {"a": 3.934, "c": 8.063}, "sites": [["Y", "2c", 0.25, 0.25, 0.3661], ["Ir", "2a", 0.75, 0.25, 0], ["P", "2c", 0.25, 0.25, 0.839], ["O", "2b", 0.75, 0.25, 0.5]], "relaxed_in": "r²SCAN", "starting_structure": "a calculated one from the Open Quantum Materials Database"}, "values": {"plasma_frequency_eV": 3.66, "rms_fermi_velocity_1e5_m_per_s": 6.05, "resistivity_times_mean_free_path_1e-16_ohm_m2": 22.5, "lowest_plasma_frequency_eV": 0.65, "highest_plasma_frequency_eV": 4.46, "resistivity_times_mean_free_path_along_best_axis_1e-16_ohm_m2": 15.2, "resistivity_times_mean_free_path_along_worst_axis_1e-16_ohm_m2": 604}, "ground_state": {"method": "r²SCAN", "program": "dft", "energy_above_hull_meV_per_atom": 44, "magnetic_order": "none"}, "notes_on_the_results": {"notes": ["The plasma frequency is 4.46 eV in the ab plane and 0.65 along c, with a root mean square of 3.66. On their own k-mesh, these sums have 0.22 states per eV and atom at the Fermi level.", "The resistivity times λ is 15.2 × 10⁻¹⁶ Ω m² in the ab plane and 604 along c, with a harmonic mean of 22.5."]}, "run_times": {"this_property": ["r²SCAN single point with band energies, 2 runs (8 atoms, 384 k-points): 11 s (bands at 72 k-points) and 12 s (bands at 165 k-points) on 4 vCPUs (AMD EPYC).", "r²SCAN single point with band energies, 3 runs (8 atoms, 384 k-points): from 6 s (bands at 320 k-points) to 10 s (bands at 400 k-points) on 16 vCPUs (AMD EPYC), summing to 25 s.", "BoltzTraP2, band interpolation and Boltzmann transport, 3 runs (8 atoms, 2 bands): from 3 s (72 irreducible k-points) to 5 s (165 irreducible k-points) on 4 vCPUs (Intel Xeon), summing to 12 s.", "Together these used 9.0 vCPU-minutes."]}}